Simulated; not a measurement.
{"formula": "Ag5BiO4", "space_group": "P2_1/c", "property": "electric field gradients and quadrupole couplings", "method": {"name": "r²SCAN", "program": "dft", "known_error": "In our tests on 74 crystals, 83 quadrupole couplings of various elements lay typically 10% from the measured ones, and within 25% four times in five, though small ones can be far off."}, "notes": ["The gradients are for atoms at rest. Vzz is the tensor's principal value of largest size. A coupling is the size of eQVzz/h, for the isotope's tabulated quadrupole moment Q (Stone, IAEA, INDC(NDS)-0833, 2021, and for Bi arXiv:2503.19488). A site's number counts its element's sites in the structure's order. The gradients are calculated with harder PAW data than usual, which can change the gradients at elements other than Bi by about a tenth.", "Spin–orbit coupling is left out, which can move the gradients at and beside Bi. In our tests it moved some heavy elements' by next to nothing, and Bi's in Bi₂Se₃ by over half.", "The remaining notes are on the crystal's structure and ground state.", "r²SCAN puts Cu's and Ag's filled d levels too high, so such a compound's gap is typically 0.8 to 1.5 eV too narrow, and can close."], "caution": "Some of these results are doubtful; see the notes after them.", "structure": {"cell": {"a": 5.902, "b": 8.885, "c": 13.746, "beta": 113.9}, "sites": [["Ag", "2a", 0, 0, 0], ["Ag", "2d", 0.5, 0, 0.5], ["Ag", "4e", 0.1121, 0.1409, 0.6472], ["Ag", "4e", 0.1156, 0.2305, 0.3751], ["Ag", "4e", 0.209, 0.5085, 0.7451], ["Ag", "4e", 0.3743, 0.7278, 0.1224], ["Bi", "4e", 0.4161, 0.6202, 0.3769], ["O", "4e", 0.0535, 0.6339, 0.3795], ["O", "4e", 0.1952, 0.593, 0.1943], ["O", "4e", 0.4314, 0.1377, 0.9422], ["O", "4e", 0.4667, 0.6379, 0.8704]], "relaxed_in": "r²SCAN", "starting_structure": "a measured one from the Crystallography Open Database"}, "values": {"sites": {"Ag1": {"Vzz_1e21_V_per_m2": -19.4, "asymmetry": 0.29}, "Ag2": {"Vzz_1e21_V_per_m2": -20.2, "asymmetry": 0.17}, "Ag3": {"Vzz_1e21_V_per_m2": -16.5, "asymmetry": 0.84}, "Ag4": {"Vzz_1e21_V_per_m2": -20.7, "asymmetry": 0.17}, "Ag5": {"Vzz_1e21_V_per_m2": -18.6, "asymmetry": 0.11}, "Ag6": {"Vzz_1e21_V_per_m2": -20.7, "asymmetry": 0.17}, "Bi": {"Vzz_1e21_V_per_m2": -26.9, "asymmetry": 0.35, "Vzz_axis": "at 25° to its shortest bond (to O)", "isotope": "209Bi", "quadrupole_coupling_size_MHz": 274, "highest_NQR_line_MHz": 45.3}, "O1": {"Vzz_1e21_V_per_m2": 4.57, "asymmetry": 0.81, "isotope": "17O", "quadrupole_coupling_size_MHz": 2.83, "highest_NQR_line_MHz": 0.771}, "O2": {"Vzz_1e21_V_per_m2": 4.04, "asymmetry": 0.51, "isotope": "17O", "quadrupole_coupling_size_MHz": 2.5, "highest_NQR_line_MHz": 0.717}, "O3": {"Vzz_1e21_V_per_m2": -4.81, "asymmetry": 0.44, "isotope": "17O", "quadrupole_coupling_size_MHz": 2.98, "highest_NQR_line_MHz": 0.863}, "O4": {"Vzz_1e21_V_per_m2": -4.78, "asymmetry": 0.63, "isotope": "17O", "quadrupole_coupling_size_MHz": 2.96, "highest_NQR_line_MHz": 0.831}}}, "ground_state": {"method": "r²SCAN", "program": "dft", "energy_above_hull_meV_per_atom": 0, "magnetic_order": "none"}, "notes_on_the_results": {"notes": ["By Löwdin's projections, Bi's p orbital along the axis of Vzz holds 0.69 electrons, and the two across it 0.56 each on average. These counts move charge from anions to cations, so they compare only between sites with like neighbours, and to about 0.03 electron. In our tests an imbalance of under 0.2 electron followed the gradient poorly.", "Where the asymmetry is near 1, Vzz's sign and axis say little."]}, "run_times": {"this_property": ["r²SCAN single point with electric field gradients (40 atoms, 60 k-points, 800 eV cutoff): 91 s on 16 vCPUs (AMD EPYC).", "r²SCAN single point (40 atoms, 60 k-points): 52 s on 16 vCPUs (AMD EPYC).", "Together these used 38 vCPU-minutes."]}}